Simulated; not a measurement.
{"formula": "Pr4CuO7", "space_group": "C2/m", "property": "band gap", "method": {"name": "HSE06, without phonons or spin–orbit coupling", "program": "our DFT code", "known_error": "In our tests on nine magnetic oxides of copper, HSE06's gap was always wider than the measured one, by 1.4 eV on average."}, "notes": ["Whether the gap is direct is judged in the zone of the magnetic cell, which is twice as large as the crystal's primitive cell and folds its bands.", "Real 4f levels can lie within the gap, and absorb light below it.", "Excitations within a partly filled d shell can absorb light far below this gap.", "The remaining notes are on the crystal's structure and ground state.", "Pr is calculated as trivalent, with its 4f electrons held in the core, so their moment and levels are left out. Its PAW file is pslibrary's, regenerated with an added f projector that was set by agreement with VASP.", "Pr's filled 4f level can really lie above the anions' bands, and narrow the gap greatly. Pr₂O₃'s measured optical gap is 3.9 eV (quoted by Boust et al., arXiv:2110.00400), while in our test HSE06 gave 5.3 with Pr's 4f shell frozen.", "r²SCAN can choose the wrong magnetic order, or give one to a crystal that really has none."], "structure": {"cell": {"a": 13.259, "b": 4.019, "c": 9.153, "beta": 133.2}, "sites": [["Pr", "4i", 0.2566, 0, 0.8492], ["Pr", "4i", 0.4167, 0, 0.6144], ["Cu", "2a", 0, 0, 0], ["O", "2b", 0, 0.5, 0], ["O", "4i", 0.0842, 0, 0.8944], ["O", "4i", 0.2045, 0, 0.5552], ["O", "4i", 0.3667, 0, 0.2989]], "relaxed_in": "r²SCAN", "starting_structure": "a calculated one from the Alexandria database"}, "values": {"band_gap_eV": 3.32, "gap_type": "indirect", "least_direct_gap_eV": 3.4, "sizes_of_the_largest_moments_within_atomic_spheres_μB": {"Cu": 0.64}}, "ground_state": {"method": "r²SCAN", "program": "our DFT code", "energy_above_hull_meV_per_atom": 2, "band_gap_eV": 1.13, "magnetic_order_without_4f_moments": "antiferromagnetic"}, "run_times": {"this_property": ["Our DFT code, HSE06 single point with band energies (24 atoms, 18 k-points, bands at 8 k-points, spin-polarised): 14 min on 16 vCPUs (Intel Xeon)."]}}